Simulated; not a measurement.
{"formula": "MgCr2O4", "space_group": "Fd-3m", "property": "refractive index and optical absorption", "method": {"name": "r²SCAN+U by independent particles, moved to HSE06's gap, without excitons, local fields, phonons or spin–orbit coupling", "program": "dft", "known_error": "We have no test on magnets, and in our tests on 54 other crystals with direct gaps over 1.2 eV, it missed the refractive index measured below the gap by 3% on average."}, "notes": ["In a magnet one shift for all transitions is crude, and those within an ion's own shell, which colour many such crystals, are missing. Its magnetic order, with its orbitals, has less symmetry than the given structure, and so adds to any difference between polarisations. Domains, or warmth, would average that part out.", "The onsets share the error of HSE06's gap. In our tests on 44 magnetic insulators of 3d metals, HSE06 missed the measured gap, mostly an edge of absorption, by 0.7 eV on average, and was usually too wide.", "The remaining notes are on the crystal's structure and ground state.", "In our tests on oxides, the gap in r²SCAN with a U missed measured ones by 0.5 eV on average, and was about as often too wide as too narrow.", "r²SCAN+U can choose the wrong magnetic order, or give one to a crystal that really has none."], "caution": "Some of these results are doubtful; see the notes after them.", "values": {"refractive_index_at_long_wavelengths": 1.98, "electronic_permittivity": 3.92, "refractive_index_at_589_nm": 2.02, "abbe_number": 36, "onset_of_direct_absorption_at_1_per_μm_eV": 5.1, "onset_above_band_gap_eV": 0.36, "onset_of_direct_absorption_at_10_per_μm_eV": 5.36, "direct_absorption_at_589_nm_per_μm": 0, "efficiency_of_an_ideal_solar_cell_0.5_μm_thick_by_direct_absorption_percent": 0.0}, "measured": ["Measured: refractive index 2 (picrochromite, cubic, at 589 nm).", "Measured: refractive index 2.035 (magnesiochromite (spinel), at 589 nm)."], "structure": {"origin_choice": 2, "cell": {"a": 8.346}, "sites": [["Mg", "8a", 0.125, 0.125, 0.125], ["Cr", "16d", 0.5, 0.5, 0.5], ["O", "32e", 0.261, 0.261, 0.261]], "relaxed_in": "r²SCAN+U (U = 1 eV on Cr)", "starting_structure": "a measured one from the Crystallography Open Database"}, "ground_state": {"method": "r²SCAN+U", "program": "dft", "energy_above_hull_meV_per_atom": 0, "magnetic_order": "antiferromagnetic"}, "notes_on_the_results": {"notes": ["Every transition is moved up by 1.49 eV, which makes the least direct gap 4.74 eV, as in HSE06. That is also its band gap.", "The transition across r²SCAN+U's least direct gap is weak: its Kane energy 2|p|²/m is 0.01 eV, as a mean over polarisations. The first transition at that point whose mean Kane energy is 1 eV or more lies 2.04 eV higher.", "Direct absorption that is under 1 per μm, but can still matter in a thick piece, begins at the least direct gap of 4.74 eV.", "Some polarisation reaches 1 per μm at 5.09 eV, and at 5.20 eV all of them do, a spread of 0.11 eV.", "Up to 12 eV, the mean ε₂, smoothed, has peaks of 2.1 at 5.9 eV, 6.2 at 7.6 eV and 7.4 at 8.7 eV.", "The order of its spins splits polarisations that the given structure makes alike, so the spread of the onsets is unsure, and the birefringence may owe something to that order.", "The remaining notes are on the crystal's structure and ground state.", "In its magnetic order, a distortion strains the crystal by up to 0.3% and shifts atoms by up to 0.01 Å, which is averaged out in the structure that is given."]}, "run_times": {"this_property": ["HSE06 single point (28 atoms, 32 k-points, spin-polarised): 1.9 min on 16 vCPUs (AMD EPYC).", "r²SCAN+U single point with independent-particle optics, 2 runs (28 atoms, 150 k-points, spin-polarised): 55 s (1 k-point for the optics, 81 empty bands) and 13 min (110 empty bands) on 16 vCPUs (AMD EPYC).", "Together these used 4.4 vCPU-hours."]}}